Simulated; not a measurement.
{"formula": "YCo9Al2", "space_group": "P4/mbm", "property": "magnetocrystalline anisotropy and orbital moments", "method": {"name": "r²SCAN with spin–orbit coupling, in the projected form, by second variation, summed by tetrahedra, without the spins' canting", "program": "dft", "known_error": "On 20 ferromagnetic metals in our tests, given their measured structures and orders, it had the measured easy direction for 16 and the anisotropy constant within a factor of two for 10, but another order can reverse its sign. r²SCAN has no unique form for spins that can tilt. On 60 random magnets with small cells, in the DFT code but with smearing, older PAW data and coarser k-meshes, the spin–orbit part in its multicollinear form, which we trust less, differed from the projected form's by a median of 21%, and had the other sign for 6."}, "notes": ["The anisotropy field is 2K/M, the magnetic hardness is √(K/μ₀M²), and the bound on the energy product is for a coercivity as large as that field.", "The anisotropy is for 0 K, and includes the dipolar energy. We haven't tested the orbital moments against measurements.", "An element's sites are numbered as they come in the structure.", "The remaining notes are on the crystal's structure and ground state.", "r²SCAN puts the magnetic metals Cr, Fe and Co too low in energy beside many of their compounds, so one that has been made can seem unstable, most of all where that element is among its competing phases.", "r²SCAN can give a metal moments that are too large, or that the real one lacks, and can choose the wrong order."], "values": {"anisotropy_constant_MJ_per_m3": 0.24, "anisotropy_energy_meV_per_magnetic_atom": 0.025, "easy_axis": "c", "direction_is_clear_of_the_k_point_error": true, "anisotropy_field_T": 0.55, "magnetic_hardness_parameter": 0.5, "bound_on_the_energy_product_kJ_per_m3": 235, "spin_magnetisation_T": 1.09, "orbital_moments_μB": {"spins along c": {"Y": -0.013, "Co1": 0.079, "Co2": 0.092, "Co3": 0.082, "Al": -0.002}, "spins along a": {"Y": -0.02, "Co1": 0.076, "Co2": 0.102, "Co3": 0.081, "Al": -0.003}}}, "structure": {"cell": {"a": 7.95, "c": 4.811}, "sites": [["Y", "2a", 0, 0, 0], ["Co", "2c", 0, 0.5, 0.5], ["Co", "8j", 0.0698, 0.2093, 0.5], ["Co", "8k", 0.1759, 0.6759, 0.2337], ["Al", "4g", 0.3798, 0.8798, 0]], "relaxed_in": "r²SCAN", "starting_structure": "a calculated one from the Alexandria database"}, "ground_state": {"method": "r²SCAN", "program": "dft", "energy_above_hull_meV_per_atom": 49, "magnetic_order": "ferromagnetic"}, "notes_on_the_results": {"notes": ["Spin–orbit coupling is added to the collinear state by second variation. In r²SCAN the spin moments within atomic spheres are Y −0.25, Co1 1.88, Co2 1.87, Co3 1.67, Al −0.06 μB.", "The easy axis is c. Spins at right angles to it, along a, cost 0.0249 meV per magnetic atom more, so K = 0.236 MJ/m³, to within about 0.052 from the k-points and how they are summed.", "In meV per magnetic atom, the energy along a less that along c is made of +0.0299 from spin–orbit coupling in second variation with smearing, +0.0110 from removing the smearing and −0.0160 from the dipolar fields between the atoms (without a sample's shape). Half the change in each element's spin–orbit energy is Y −0.0019, Co +0.0308, Al −0.0004. That splits what two elements cause together equally between them, and would add up to the first part if second order were exact.", "Orbital moments are means over a site's atoms, projected on orthogonalised (Löwdin) atomic orbitals, in second variation, and positive where parallel to the atom's spin.", "The dipolar part is summed over the spin density of the run without spin–orbit coupling. It leaves out each atom's field on itself, taking an atom to be all the points that lie nearest to it.", "In its projected form, r²SCAN sees the spin density only along the direction that is being tested, so a tilt of the spins away from that direction has no exchange field. Symmetry lets the spins cant when they lie along some of these directions. The projected form leaves out the energy of that canting, which can exceed the whole anisotropy, and reverse its sign.", "By the DFT code's own check, the state without spin–orbit coupling may be unstable. No lower one was sought, and it could have another anisotropy.", "The finest k-mesh has 1,024 points. The directions' energies are summed on it by tetrahedra, which have no smearing but converge more slowly with the k-mesh. The density, the spin and orbital moments and the elements' shares have a Gaussian smearing of 0.1 eV. The PAW data and the cutoff, of 561 eV, are the defaults of the DFT code."]}, "run_times": {"this_property": ["r²SCAN single point (24 atoms, 128 k-points, spin-polarised): 62 s on 8 vCPUs (Intel Xeon).", "NumPy and SciPy, dipolar sum over the spin density: 16 s on 8 vCPUs (Intel Xeon).", "r²SCAN single point with force-theorem magnetic anisotropy, continued from the converged state (24 atoms, 128 k-points, 1,024-point k-mesh for the non-self-consistent bands, spin-polarised): 6.9 min on 8 vCPUs (Intel Xeon).", "Together these used 66 vCPU-minutes."]}}